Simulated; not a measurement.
{"case": "Br as an interstitial at the interface of Ge on Si(001)", "method": "The results below are calculated by density functional theory, and not measured. Each follows the name of its functional. The learned potential PET-MAD relaxed 153 starting structures. From its lowest, the roomiest holes, forms found in other regions and displacements of the best, r²SCAN in our DFT code (PAW, 500 eV, Gaussian smearing of 0.1 eV) relaxed 41 to 0.02 eV/Å on a shifted 3×3 k-mesh, and gave the listed sites' values on 7×7. The cell keeps the clean superlattice's size. HSE06, also in our DFT code, ran on the whole cell at r²SCAN's structures. Its value is its difference from r²SCAN on 3×3, added to r²SCAN's. Taking that on 2×2 instead moves the energies and shifts that are given by up to 0.01 eV. Band edges are the bulk crystal's in the same functional, placed in the cell by the potential at its atoms. For the lower density, only each region's lowest site, and any undistorted rival of a distorted one, were relaxed again by r²SCAN in a wider cell, with spin where they had it and values on 4×4. The meshes leave a change of under about 0.03 eV between the densities unresolved. As an exception, a form of much lower energy that had been set aside was also relaxed in the wider cell, without spin. A site has spin only where a moment is given. Nothing has spin–orbit coupling.", "check_against_measurements": "Eight partition energies, of B, P and As between Si or Ge and SiGe and of Be and Zn at junctions on GaAs and InP, were compared with values worked out from measured concentrations, after scaling to the measured alloy where that differed. r²SCAN had the preferred side right in all eight and missed them by 0.05 eV (root mean square), and HSE06 by 0.07 eV, against 0.12 eV for guessing no preference. Arsenic was tested only against Ge, and the values on Si are means over two ordered alloys, of which that with 25% Ge gave P no preference. No measurement tested the segregation energies to the interface itself, the shifts, the offsets, any interstitial, any other dopant or host, or any other sort of junction.", "numerical_checks": "In 13 cases at such junctions, r²SCAN single points in VASP came within 0.02 eV of our DFT code's for one segregation energy each and any shift, and a finer k-mesh moved those by up to 0.02 eV. A longer search found no lower site for that energy. In eight more, with Li, Na, Cu, Br, Tl, Pb, Sc and Cd, r²SCAN in VASP came within 0.03 eV.", "limits": "This is one ordered interface at 0 K, with one dopant atom in each cell. It has no steps, dislocations, vacancies, clusters or second phases, which can dominate a real sample, and nothing tests whether so much of the dopant would dissolve.", "interface": "Calculated figures here are r²SCAN's, unless another method is named. The cell is a coherent (001) superlattice of 27 Å of Si and 29 Å of Ge, in the diamond structure, at r²SCAN's lattice constant of Si (a = 5.444 Å). The Ge is compressed by 4.1% in the plane. In r²SCAN the clean cell has a gap of only 0.17 eV on a k-mesh through Γ, so a small shift of the bands can move charge between the layers. The atoms and the period were relaxed in r²SCAN from the ideal lattice's sites. No intermixed or stepped interface was tried, and there are no dislocations.", "definitions": "The segregation energy is that of the cell with Br on the lowest site found at the interface, less that with it on the lowest found in one side's interior, both as an interstitial. It is negative where the dopant prefers the interface, which reaches from about 2.7 Å under the boundary to 2.9 Å over it. The boundary is the height at which Si, below, meets Ge. The energies in sites count from that lowest site at the interface. Every cell is neutral and has one dopant, so in an interior too the dopants form a sheet. Its carriers can pass to the other side, 1 to 2 nm away, so that reference isn't a bulk crystal's at a set Fermi level. The shift is the rise that the dopant gives to the bands of Ge against those of Si, from the electrostatic potential at each side's deep atoms, followed along its slope to the boundary. Only one of the cell's two interfaces is doped. An offset is the edge of Ge less that of Si. Br was also tried in place of Ge or Si, with DFT only where the potential put that near the lowest. Sites that replace different atoms are compared at the chemical potentials that the crystals Si and Ge set.", "warnings": ["Some of these results are doubtful; see the notes after them."], "dopant_density_in_1e14_per_cm2": 1.69, "segregation_energy_eV": {"from the interior of Si": {"r2SCAN": null, "HSE06": null}, "from the interior of Ge": {"r2SCAN": null, "HSE06": null}}, "band_offset_shift_eV": {"r2SCAN": null, "HSE06": null}, "lowest_site_at_the_interface": {"relaxed_in": "r2SCAN", "place": "the interface", "sort": "as an interstitial", "height_over_the_boundary_A": -0.6, "neighbours": "2 Si at 2.30 to 2.37 Å", "largest_move_of_another_atom_A": 1.0}, "partition_energy_eV": {"inside Ge less inside Si": {"r2SCAN": null, "HSE06": null}}, "band_offsets_eV": {"r2SCAN": {"clean": {"valence": 0.81, "conduction": 0.32}}, "HSE06": {"clean": {"valence": 0.87, "conduction": 0.27}}}, "at_a_lower_density_in_r2SCAN": {"dopant_density_in_1e14_per_cm2": 0.84, "segregation_energy_eV": {"from the interior of Si": -0.41, "from the interior of Ge": 0.02}, "band_offset_shift_eV": null, "neighbours_at_the_interface": "2 Ge at 2.39 to 2.51 Å"}, "sites": [{"relaxed_in": "r2SCAN", "place": "the interior of Si", "sort": "as an interstitial", "height_over_the_boundary_A": -12.3, "neighbours": "2 Si at 2.30 to 2.31 Å", "largest_move_of_another_atom_A": 0.8, "counts_as_the_interface": false, "energy_eV": {"r2SCAN": 0.24, "HSE06": 0.19}}, {"relaxed_in": "r2SCAN", "place": "the interface", "sort": "as an interstitial", "height_over_the_boundary_A": -1.8, "neighbours": "8 Si at 2.40 to 2.83 Å and 1 Ge at 2.82 Å", "counts_as_the_interface": true, "energy_eV": {"r2SCAN": 2.01}, "band_offset_shift_eV": {"r2SCAN": null}}, {"relaxed_in": "r2SCAN", "place": "the interface", "sort": "as an interstitial", "height_over_the_boundary_A": -0.6, "neighbours": "2 Si at 2.30 to 2.37 Å", "largest_move_of_another_atom_A": 1.0, "counts_as_the_interface": true, "energy_eV": {"r2SCAN": 0.0, "HSE06": 0.0}, "band_offset_shift_eV": {"r2SCAN": null, "HSE06": null}}, {"relaxed_in": "r2SCAN", "place": "the interior of Ge", "sort": "as an interstitial", "height_over_the_boundary_A": 13.8, "neighbours": "10 Ge at 2.66 to 3.06 Å", "counts_as_the_interface": false, "energy_eV": {"r2SCAN": 1.49, "HSE06": 1.46}}], "change_in_an_electrons_potential_energy": {"about": "In r²SCAN, with the dopant on that lowest site: the median over the other atoms in slices of 4 Å, against the deep atoms of Si.", "height_over_the_boundary_A": [-26, -22, -18, -14, -10, -6, -2, 2, 7, 10, 14, 18, 22, 25, 28], "eV": [-0.03, -0.01, 0.0, 0.01, -0.01, -0.09, -0.2, -0.2, -0.15, -0.12, -0.1, -0.09, -0.07, -0.06, -0.04]}, "why_null": ["For r²SCAN's segregation energy from Si, HSE06's segregation energy from Si, r²SCAN's segregation energy from Ge, HSE06's segregation energy from Ge, r²SCAN's shift, HSE06's shift and a shift in sites: the low forms of this sort at the interface all bond across the cell, and the site that is left lies so far above them that it may not be a lone dopant's lowest.", "For r²SCAN's partition energy and HSE06's partition energy: the low forms of this sort in the interior of Ge all bond across the cell, and the site that is left lies so far above them that it may not be a lone dopant's lowest.", "For the lower density's shift and a shift in sites: the doped cell has a partly filled band or bent bands, so that the shift depends on where it's read."], "structures": {"about": "Cartesian positions in Å, both relaxed in r²SCAN. The doped one has the lowest site at the interface, and began as a form that had been found in another region. Atoms count from 1.", "cell": [[7.6995, 0.0, 0.0], [0.0, 7.6995, 0.0], [0.0, 0.0, 56.3538]], "boundary_z": 27.24, "clean": ["Si -0.001 0.001 0.698", "Si -0.001 3.850 0.698", "Si 3.849 0.000 0.698", "Si 3.849 3.850 0.699", "Si 1.924 0.000 2.054", "Si 1.924 3.850 2.054", "Si 5.774 0.000 2.054", "Si 5.774 3.850 2.054", "Si 1.924 1.925 3.415", "Si 1.924 5.775 3.416", "Si 5.774 1.925 3.415", "Si 5.774 5.775 3.416", "Si -0.001 1.925 4.776", "Si -0.001 5.775 4.776", "Si 3.849 1.925 4.776", "Si 3.849 5.775 4.776", "Si -0.001 0.000 6.136", "Si -0.001 3.850 6.136", "Si 3.849 0.000 6.137", "Si 3.849 3.850 6.136", "Si 1.924 0.000 7.497", "Si 1.924 3.850 7.497", "Si 5.774 0.001 7.497", "Si 5.774 3.850 7.497", "Si 1.924 1.925 8.858", "Si 1.924 5.775 8.857", "Si 5.774 1.926 8.857", "Si 5.774 5.775 8.857", "Si -0.001 1.925 10.218", "Si -0.001 5.775 10.218", "Si 3.849 1.925 10.218", "Si 3.849 5.775 10.218", "Si -0.001 0.000 11.578", "Si -0.001 3.850 11.578", "Si 3.849 0.000 11.578", "Si 3.849 3.850 11.578", "Si 1.924 0.000 12.939", "Si 1.924 3.850 12.939", "Si 5.774 0.000 12.939", "Si 5.774 3.850 12.939", "Si 1.924 1.925 14.299", "Si 1.924 5.775 14.299", "Si 5.774 1.925 14.299", "Si 5.774 5.775 14.299", "Si -0.001 1.925 15.660", "Si -0.001 5.774 15.660", "Si 3.849 1.925 15.660", "Si 3.849 5.775 15.660", "Si -0.001 0.000 17.020", "Si -0.001 3.850 17.020", "Si 3.849 0.000 17.020", "Si 3.849 3.850 17.020", "Si 1.924 0.000 18.381", "Si 1.924 3.850 18.381", "Si 5.774 0.000 18.381", "Si 5.774 3.850 18.381", "Si 1.925 1.925 19.741", "Si 1.924 5.775 19.741", "Si 5.774 1.925 19.741", "Si 5.774 5.775 19.741", "Si 0.000 1.924 21.102", "Si -0.001 5.774 21.102", "Si 3.850 1.924 21.102", "Si 3.849 5.774 21.101", "Si -0.001 -0.001 22.462", "Si -0.001 3.849 22.462", "Si 3.849 -0.001 22.462", "Si 3.849 3.849 22.462", "Si 1.924 -0.001 23.822", "Si 1.924 3.849 23.823", "Si 5.773 0.000 23.822", "Si 5.774 3.849 23.823", "Si 1.924 1.924 25.184", "Si 1.925 5.774 25.184", "Si 5.774 1.924 25.184", "Si 5.774 5.774 25.184", "Si -0.001 1.924 26.540", "Si 0.000 5.774 26.540", "Si 3.849 1.924 26.540", "Si 3.849 5.774 26.540", "Ge -0.002 -0.001 27.943", "Ge -0.001 3.849 27.943", "Ge 3.848 -0.001 27.943", "Ge 3.849 3.849 27.943", "Ge 1.923 0.000 29.405", "Ge 1.924 3.849 29.405", "Ge 5.773 -0.001 29.405", "Ge 5.774 3.850 29.404", "Ge 1.925 1.925 30.861", "Ge 1.925 5.774 30.861", "Ge 5.775 1.925 30.861", "Ge 5.775 5.774 30.861", "Ge 0.000 1.925 32.319", "Ge 0.000 5.775 32.319", "Ge 3.850 1.925 32.318", "Ge 3.850 5.774 32.319", "Ge -0.001 0.000 33.777", "Ge -0.001 3.850 33.777", "Ge 3.849 0.000 33.776", "Ge 3.848 3.849 33.777", "Ge 1.924 0.001 35.235", "Ge 1.924 3.850 35.235", "Ge 5.774 0.000 35.235", "Ge 5.774 3.850 35.235", "Ge 1.925 1.925 36.694", "Ge 1.924 5.775 36.692", "Ge 5.775 1.925 36.693", "Ge 5.774 5.775 36.693", "Ge 0.000 1.924 38.151", "Ge -0.001 5.775 38.151", "Ge 3.850 1.926 38.151", "Ge 3.849 5.775 38.151", "Ge 0.000 0.000 39.610", "Ge -0.001 3.850 39.609", "Ge 3.849 0.001 39.609", "Ge 3.849 3.851 39.609", "Ge 1.925 0.001 41.067", "Ge 1.924 3.851 41.067", "Ge 5.774 0.000 41.067", "Ge 5.774 3.850 41.067", "Ge 1.924 1.926 42.525", "Ge 1.924 5.775 42.525", "Ge 5.774 1.925 42.525", "Ge 5.774 5.774 42.526", "Ge -0.001 1.926 43.983", "Ge -0.001 5.775 43.983", "Ge 3.849 1.925 43.983", "Ge 3.849 5.775 43.983", "Ge 0.000 0.001 45.441", "Ge 0.000 3.850 45.441", "Ge 3.850 0.000 45.441", "Ge 3.850 3.850 45.442", "Ge 1.925 0.000 46.899", "Ge 1.925 3.849 46.899", "Ge 5.775 0.001 46.899", "Ge 5.775 3.851 46.900", "Ge 1.924 1.925 48.357", "Ge 1.924 5.774 48.357", "Ge 5.773 1.926 48.357", "Ge 5.774 5.776 48.357", "Ge -0.001 1.925 49.815", "Ge 0.000 5.775 49.816", "Ge 3.849 1.925 49.816", "Ge 3.849 5.775 49.815", "Ge 0.000 0.001 51.274", "Ge 0.000 3.850 51.273", "Ge 3.850 0.000 51.273", "Ge 3.850 3.851 51.273", "Ge 1.925 0.001 52.732", "Ge 1.925 3.850 52.731", "Ge 5.775 0.000 52.731", "Ge 5.775 3.850 52.731", "Ge 1.924 1.926 54.187", "Ge 1.924 5.775 54.187", "Ge 5.774 1.925 54.187", "Ge 5.774 5.775 54.187", "Ge -0.001 1.925 55.649", "Ge -0.001 5.775 55.649", "Ge 3.849 1.925 55.649", "Ge 3.849 5.775 55.649"], "doped": ["Si -0.006 -0.010 0.683", "Si -0.006 3.840 0.683", "Si 3.844 -0.010 0.683", "Si 3.844 3.840 0.683", "Si 1.917 -0.010 2.032", "Si 1.916 3.840 2.032", "Si 5.766 -0.010 2.032", "Si 5.766 3.840 2.032", "Si 1.909 1.915 3.386", "Si 1.909 5.765 3.387", "Si 5.759 1.915 3.386", "Si 5.759 5.765 3.387", "Si -0.018 1.916 4.739", "Si -0.018 5.765 4.740", "Si 3.832 1.916 4.739", "Si 3.832 5.765 4.740", "Si -0.025 -0.009 6.093", "Si -0.025 3.840 6.093", "Si 3.825 -0.009 6.093", "Si 3.825 3.840 6.093", "Si 1.898 -0.008 7.446", "Si 1.898 3.840 7.446", "Si 5.747 -0.008 7.446", "Si 5.747 3.840 7.446", "Si 1.890 1.916 8.801", "Si 1.890 5.766 8.798", "Si 5.740 1.916 8.801", "Si 5.739 5.766 8.797", "Si -0.037 1.916 10.154", "Si -0.038 5.766 10.149", "Si 3.813 1.916 10.155", "Si 3.813 5.766 10.151", "Si -0.045 -0.011 11.504", "Si -0.045 3.844 11.504", "Si 3.806 -0.011 11.506", "Si 3.806 3.843 11.506", "Si 1.877 -0.013 12.858", "Si 1.877 3.846 12.858", "Si 5.729 -0.011 12.860", "Si 5.729 3.844 12.860", "Si 1.867 1.917 14.202", "Si 1.870 5.766 14.219", "Si 5.720 1.916 14.208", "Si 5.722 5.766 14.219", "Si -0.056 1.916 15.559", "Si -0.056 5.766 15.576", "Si 3.787 1.917 15.550", "Si 3.794 5.766 15.573", "Si -0.064 0.000 16.922", "Si -0.064 3.832 16.922", "Si 3.781 0.004 16.914", "Si 3.781 3.829 16.914", "Si 1.860 0.002 18.276", "Si 1.861 3.831 18.275", "Si 5.702 0.010 18.267", "Si 5.702 3.823 18.267", "Si 1.858 1.916 19.650", "Si 1.841 5.766 19.607", "Si 5.707 1.917 19.656", "Si 5.668 5.767 19.577", "Si -0.064 1.917 21.019", "Si -0.118 5.767 20.911", "Si 3.780 1.916 21.019", "Si 3.763 5.766 20.959", "Si -0.097 -0.059 22.318", "Si -0.098 3.893 22.319", "Si 3.768 -0.038 22.349", "Si 3.767 3.870 22.349", "Si 1.828 -0.102 23.673", "Si 1.827 3.938 23.672", "Si 5.696 -0.060 23.706", "Si 5.694 3.892 23.708", "Si 1.178 1.918 24.642", "Si 1.905 5.767 25.182", "Si 5.518 1.916 24.942", "Si 5.751 5.766 25.138", "Si -0.447 1.918 26.531", "Si -0.027 5.766 26.521", "Si 4.664 1.915 27.042", "Si 3.878 5.769 26.546", "Ge -0.014 -0.013 27.944", "Ge -0.011 3.848 27.946", "Ge 4.067 -0.148 28.145", "Ge 4.069 3.981 28.140", "Ge 1.980 -0.004 29.404", "Ge 1.984 3.838 29.404", "Ge 5.945 -0.115 29.622", "Ge 5.945 3.950 29.620", "Ge 1.991 1.917 30.886", "Ge 1.985 5.767 30.884", "Ge 5.861 1.918 30.930", "Ge 5.942 5.767 31.154", "Ge 0.089 1.919 32.385", "Ge 0.189 5.767 32.510", "Ge 3.915 1.917 32.363", "Ge 3.891 5.768 32.401", "Ge 0.107 0.027 33.888", "Ge 0.107 3.808 33.889", "Ge 3.907 0.003 33.842", "Ge 3.906 3.832 33.842", "Ge 2.018 0.018 35.342", "Ge 2.018 3.817 35.342", "Ge 5.843 -0.005 35.292", "Ge 5.842 3.840 35.292", "Ge 2.011 1.917 36.811", "Ge 1.997 5.767 36.762", "Ge 5.836 1.917 36.754", "Ge 5.839 5.767 36.748", "Ge 0.056 1.917 38.218", "Ge 0.063 5.766 38.207", "Ge 3.937 1.917 38.243", "Ge 3.920 5.767 38.214", "Ge 0.053 -0.011 39.666", "Ge 0.053 3.845 39.666", "Ge 3.915 -0.016 39.678", "Ge 3.915 3.849 39.678", "Ge 1.978 -0.010 41.118", "Ge 1.979 3.842 41.118", "Ge 5.834 -0.014 41.130", "Ge 5.834 3.847 41.130", "Ge 1.971 1.916 42.570", "Ge 1.970 5.766 42.573", "Ge 5.823 1.916 42.574", "Ge 5.826 5.766 42.586", "Ge 0.046 1.916 44.026", "Ge 0.049 5.766 44.033", "Ge 3.893 1.916 44.024", "Ge 3.891 5.766 44.027", "Ge 0.038 -0.007 45.481", "Ge 0.038 3.839 45.481", "Ge 3.884 -0.008 45.478", "Ge 3.884 3.840 45.478", "Ge 1.959 -0.008 46.932", "Ge 1.959 3.839 46.932", "Ge 5.808 -0.009 46.929", "Ge 5.807 3.840 46.929", "Ge 1.951 1.915 48.385", "Ge 1.950 5.765 48.382", "Ge 5.799 1.915 48.382", "Ge 5.799 5.765 48.381", "Ge 0.022 1.915 49.834", "Ge 0.022 5.765 49.833", "Ge 3.873 1.915 49.835", "Ge 3.873 5.765 49.834", "Ge 0.014 -0.010 51.285", "Ge 0.014 3.840 51.285", "Ge 3.865 -0.010 51.286", "Ge 3.865 3.840 51.286", "Ge 1.937 -0.010 52.736", "Ge 1.937 3.840 52.736", "Ge 5.787 -0.010 52.737", "Ge 5.787 3.840 52.737", "Ge 1.929 1.915 54.186", "Ge 1.929 5.765 54.186", "Ge 5.779 1.915 54.186", "Ge 5.779 5.765 54.187", "Ge 0.002 1.915 55.641", "Ge 0.002 5.765 55.641", "Ge 3.851 1.915 55.641", "Ge 3.851 5.765 55.641", "Br 2.327 1.912 26.638"]}, "notes_on_the_results": {"warnings": ["At the interface, a form that bonds across the small cell was relaxed by r²SCAN in the wider one, and ended 0.36 eV under the listed site, with 2 Ge at 2.39 to 2.51 Å from Br. The lower density's values take that.", "Inside Ge, a form that bonds across the small cell was relaxed by r²SCAN in the wider one, and ended 2.10 eV under the listed site, with 2 Ge at 2.39 to 2.51 Å from Br. The lower density's values take that.", "A form of the main sites' sort that r²SCAN puts up to 2.5 eV lower was set aside, in which an atom beside Br bonds to one beside its copy in the next cell. Where such forms were tried in a wider cell of bulk-like Si, they didn't survive."]}, "run_times": ["r²SCAN relaxation in our DFT code, 39 runs (160 to 161 atoms): 106 to 1,671 s each on 16 vCPUs (AMD EPYC, Intel Xeon).", "search of the dopant's sites with the learned potential PET-MAD (160 atoms): 331 s on 16 vCPUs (Intel Xeon).", "r²SCAN single point in our DFT code, 11 runs (2 to 161 atoms): 4 to 392 s each on 16 vCPUs (AMD EPYC).", "r²SCAN relaxation in our DFT code, 13 runs (161 to 321 atoms): 99 to 1,553 s each on 32 vCPUs (AMD EPYC).", "r²SCAN single point in our DFT code, 12 runs (160 to 321 atoms): 180 to 866 s each on 32 vCPUs (AMD EPYC).", "HSE06 single point in our DFT code, 5 runs (160 to 161 atoms): 99 to 212 s each on 32 vCPUs (AMD EPYC).", "HSE06 single point in our DFT code, 3 runs (161 atoms): 207 to 244 s each on 60 vCPUs (Intel Xeon).", "r²SCAN band edges of a bulk crystal in our DFT code, 4 runs (2 atoms): 4 to 6 s each on 16 vCPUs (AMD EPYC).", "HSE06 band edges of a bulk crystal in our DFT code, 2 runs (2 atoms): 6 to 8 s each on 16 vCPUs (AMD EPYC)."]}